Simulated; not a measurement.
{"formula": "Hg4CdTe5", "space_group": "P3m1", "property": "surface energy and work function", "of": {"face": "(1 0 -1 1)", "terminations": ["Te, with Hg at 0.50 Å, Te at 0.79 Å, Hg at 1.29 Å and Cd at 1.42 Å beneath it as cut", "Te, with Hg at 0.30 Å, Te at 0.79 Å, Hg at 1.09 Å, Hg at 1.22 Å, Te at 1.59 Å, Te at 1.72 Å and Hg at 1.88 Å beneath it as cut"]}, "method": {"name": "r²SCAN+rVV10 on a slab", "program": "dft"}, "notes": ["The cut isn't flat, but goes round some atoms.", "The cut breaks 5.1 Hg–Te (2.82 to 2.83 Å) and 1.1 Cd–Te (2.82 Å) bonds per nm², for the two new faces together.", "The slab's two sides differ, so its energy and stress are their means, and any pair of numbers is in the order of the terminations.", "The slab is bare and stoichiometric. A learned potential (PET-OMat) chose its cut and starting positions, from which r²SCAN+rVV10 relaxed it, with its middle held.", "The values leave out spin–orbit coupling."], "caution": "Some of these results are doubtful; see the notes after them.", "values": {"mean_surface_energy_J_per_m2": null, "work_function_eV": null}, "structure": {"cell": {"a": 4.606, "c": 37.833}, "sites": [["Hg", "1a", 0, 0, 0], ["Hg", "1a", 0, 0, 0.1999], ["Hg", "1a", 0, 0, 0.3996], ["Hg", "1a", 0, 0, 0.5996], ["Hg", "1a", 0, 0, 0.7998], ["Hg", "1b", "1/3", "2/3", 0.4995], ["Hg", "1b", "1/3", "2/3", 0.6997], ["Hg", "1b", "1/3", "2/3", 0.8999], ["Cd", "1b", "1/3", "2/3", 0.0997], ["Cd", "1b", "1/3", "2/3", 0.2994], ["Te", "1a", 0, 0, 0.0749], ["Te", "1a", 0, 0, 0.2747], ["Te", "1a", 0, 0, 0.4744], ["Te", "1a", 0, 0, 0.6745], ["Te", "1a", 0, 0, 0.8746], ["Te", "1b", "1/3", "2/3", 0.1745], ["Te", "1b", "1/3", "2/3", 0.3743], ["Te", "1b", "1/3", "2/3", 0.5744], ["Te", "1b", "1/3", "2/3", 0.7745], ["Te", "1b", "1/3", "2/3", 0.9747]], "relaxed_in": "r²SCAN+rVV10", "starting_structure": "a calculated one from the Alexandria database", "slab": {"atoms": 60, "thickness_A": 11.9, "surface_cell": {"a": 4.61, "b": 38.11, "gamma": 86.5}}}, "ground_state": {"method": "r²SCAN+rVV10", "program": "dft", "energy_above_hull_meV_per_atom": 8, "magnetic_order": "none"}, "notes_on_the_results": {"notes": ["More than 3.5 Å below the face, neighbouring atoms move 0.8 Å against each other as the slab relaxes, so it may no longer be a piece of this crystal. So its figures are unreliable, and none is given as a value.", "The remaining notes are on the crystal's structure and ground state.", "The ground state's bands, in r²SCAN+rVV10, touch or overlap only slightly, and that functional can close a real gap."], "on_the_method": {"known_error": "None applies, since it gives no value."}}, "run_times": {"this_property": ["The learned potential PET-OMat, first guess at the structure, which DFT may not use (20 atoms): 11 s on 4 vCPUs (AMD EPYC).", "The learned potential PET-OMat, screening and relaxations of candidate slabs, 3 runs (at most 112 atoms): from 54 s (1 face) to 3.9 min (15 faces) on 16 vCPUs, summing to 6.2 min.", "r²SCAN+rVV10 relaxation in a fixed cell (100 atoms, 5 k-points, cell with vacuum, 6 steps): 14 s on one H100 GPU.", "r²SCAN+rVV10 single point, 2 runs: 3.3 min (20 atoms, 406 k-points) and 10 min (100 atoms, 14 k-points, cell with vacuum) on 16 vCPUs (AMD EPYC).", "r²SCAN+rVV10 single point (20 atoms, 408 k-points): 10 s on one H100 GPU.", "r²SCAN+rVV10 single point with band energies, 2 runs (cell with vacuum): 6.4 min (60 atoms, 24 k-points, bands at 13 k-points) and 14 min (100 atoms, 14 k-points, bands at 11 k-points) on 16 vCPUs (AMD EPYC).", "r²SCAN+rVV10 relaxation in a fixed cell (60 atoms, 8 k-points, cell with vacuum, 5 steps): 9 s on one H100 GPU.", "r²SCAN+rVV10 relaxation in a fixed cell, 2 runs (60 atoms, 8 k-points, cell with vacuum): 5.5 min (7 steps) and 8.2 min (11 steps) on 16 vCPUs (AMD EPYC).", "r²SCAN+rVV10 single point, 4 runs: from 2.8 min to 5.6 min (both of those: 60 atoms, 24 k-points, cell with vacuum) on 16 vCPUs, summing to 16 min.", "Together these used 19 vCPU-hours and 33 s of an H100.", "These runs were for 4 cuts of its faces together."]}}